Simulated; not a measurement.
{"formula": "MgGaSb", "space_group": "Pnma", "property": "band gap", "method": {"name": "HSE06, without phonons or spin–orbit coupling, but for the values that name the coupling", "program": "dft", "known_error": "In our tests HSE06 closed several narrow gaps, of up to 0.3 eV, and an optical one of 0.75 eV. A zero can also be false where the real crystal has a lower symmetry."}, "values": {"band_gap_eV": 0.0, "band_gap_with_spin_orbit_eV": 0.0}, "structure": {"cell": {"a": 7.465, "b": 4.77, "c": 8.26}, "sites": [["Mg", "4c", 0.1312, 0.25, 0.0757], ["Ga", "4c", 0.0037, 0.25, 0.6881], ["Sb", "4c", 0.2377, 0.25, 0.4112]], "relaxed_in": "r²SCAN", "starting_structure": "a calculated one from the Alexandria database"}, "ground_state": {"method": "r²SCAN", "program": "dft", "energy_above_hull_meV_per_atom": 184, "band_gap_eV": 0.0, "band_gap_with_spin_orbit_eV": 0.0, "magnetic_order": "none"}, "notes_on_the_results": {"notes": ["The valence and conduction bands overlap, by at least 0.62 eV.", "When HSE06 is made self-consistent with spin–orbit coupling, any gap is still under 0.05 eV."]}, "run_times": {"this_property": ["HSE06 single point with band energies (12 atoms, 54 k-points, bands at 6 k-points): 28 s on 16 vCPUs (AMD EPYC).", "HSE06+SOC single point (12 atoms, 54 k-points): 3.2 min on 16 vCPUs (AMD EPYC).", "Together these used 58 vCPU-minutes."]}}